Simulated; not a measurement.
{"formula": "ScMgZrZn", "space_group": "P4mm", "property": "magnetic moments under pressure", "method": {"name": "r²SCAN, from cells of slightly less and more volume with the shape and atoms relaxed, at 0 K", "program": "dft", "known_error": "In our tests of r²SCAN on three strongly magnetic metals, the net moment's fall with pressure was within 12% of the measured one in two of them, but three times too small in YFe₂, and in 29 crystals whose d ln m/d ln V was 1 or more, another meta-GGA found no magnetic order in half, and typically differed by a factor of two in the rest."}, "caution": "The crystal's structure or ground state is in some doubt; see the notes after the results.", "values": {"log_moment_slope_with_log_volume": 3.69, "hydrostatic_bulk_modulus_GPa": 70.7}, "structure": {"cell": {"a": 3.328, "c": 7.406}, "sites": [["Sc", "1a", 0, 0, 0], ["Mg", "1b", 0.5, 0.5, 0.2778], ["Zr", "1a", 0, 0, 0.5519], ["Zn", "1b", 0.5, 0.5, 0.7833]], "relaxed_in": "r²SCAN", "starting_structure": "a calculated one from the Alexandria database"}, "ground_state": {"method": "r²SCAN", "program": "dft", "energy_above_hull_meV_per_atom": 55, "magnetic_order": "ferromagnetic"}, "notes_on_the_results": {"notes": ["With 2% less and more volume (steps of 0.02 in ln V), and the shape and atoms relaxed, in the same magnetic order, the pressure changes by +1.47 and −1.35 GPa, which is a bulk modulus of 70.7 GPa. Each 1% of volume changes a by 0.24% and c by 0.53%.", "The integral of the spin density's size, which is 0.15 μB per atom, changes by −6.56% when squeezed and by +8.21% when stretched, so d ln m/d ln V is 3.69. The net moment changes by −0.011 and +0.011 μB per formula unit.", "The remaining notes are on the crystal's structure and ground state.", "DFT often gives a metal weak moments that the real one lacks, so this one's may not be real."]}, "run_times": {"this_property": ["r²SCAN relaxation in a fixed cell, 7 runs (4 atoms, 2,560 k-points, spin-polarised): from 14 s to 48 s (both of those: 3 steps) on 16 vCPUs, summing to 3.8 min."]}}